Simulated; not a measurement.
{"formula": "YRuGa5", "space_group": "P4/mmm", "property": "optical response and colour of a metal", "method": {"name": "r²SCAN", "program": "dft", "known_error": "In our tests on 21 metals, its reflectance near 633 nm missed the measured one by 4 percentage points in the median, but by 19 to 28 in copper, TiN and AuAl₂, and in an earlier test by 38 in VN."}, "notes": ["The spectrum is that of independent particles, without local fields or spin–orbit coupling. The free electrons' damping isn't calculated, but taken as 0.1 eV. The transitions between bands are smeared by 0.1 eV, and their lifetimes, which would smooth peaks and dips, are left out.", "A reflectance is a flat surface's at normal incidence, and the colour is that of its mirror reflection in daylight. They and ε are means over polarisations. The film is free-standing and has that mean ε, and the sunlight is AM1.5G. The sphere is far smaller than the wavelength, and a value for a range is a mean over photon energy. The dip is the lowest clear local minimum from 390 to 750 nm, and its place is only rough.", "The lowest plasmon is taken as the first energy at which ε₁ rises through zero with an ε₂ under 2, or under 5 if that zero is sharp. The strongest peak of energy loss can lie far higher. Over 8 eV ε₁ often grazes zero, so the plasmon can be many eV wide, and another zero could have counted. Its energy hasn't been tested against measurement."], "structure": {"cell": {"a": 4.287, "c": 6.862}, "sites": [["Y", "1a", 0, 0, 0], ["Ru", "1b", 0, 0, 0.5], ["Ga", "1c", 0.5, 0.5, 0], ["Ga", "4i", 0, 0.5, 0.3067]], "relaxed_in": "r²SCAN", "starting_structure": "a calculated one from the Alexandria database"}, "values": {"unscreened_plasma_energy_of_free_electrons_eV": 4.96, "least_unscreened_plasma_energy_over_polarisations_eV": 4.71, "polarisation_of_plasmon_and_onset": "none, as they are those of the mean ε", "lowest_plasmon_eV": 14.83, "interband_onset_eV": null, "reflectance_percent": {"450 nm": 52, "550 nm": 49, "633 nm": 53, "650 nm": 54}, "permittivity_at_633_nm": {"ε1": -0.4, "ε2": 18}, "dip_in_reflectance": {"wavelength_nm": 530, "reflectance_percent": 48}, "interband_ε2": {"0.5 eV": 54, "0.75 eV": 34, "1 eV": 21, "1.25 eV": 25, "1.5 eV": 26, "2 eV": 17, "3 eV": 17, "5 eV": 8.5}, "plasmonic_quality_−ε1/ε2_at_633_nm": 0.02, "colour_CIELAB": {"L*": 76, "a*": 4, "b*": -2, "C*": 5}, "sunlight_absorbed_by_an_opaque_piece_percent": 42, "daylight_through_a_10_nm_film_percent": 25, "width_of_hyperbolic_range_eV": 0.0, "absorption_of_a_small_sphere_in_water_um2_per_um3": {"400 to 700 nm": 14, "700 to 1350 nm": 5.6}, "mean_interband_ε2_from_800_to_2500_nm": 30}, "ground_state": {"method": "r²SCAN", "program": "dft", "energy_above_hull_meV_per_atom": 41, "magnetic_order": "none"}, "notes_on_the_results": {"notes": ["The free electrons' plasma energy is 4.96 eV (5.1 across c and 4.7 along c). The mean ε₁ first rises through zero at 1.20 eV, but with an ε₂ of 25 that is too damped to count as a plasmon. The lowest zero that is sharp, or has little loss, is the plasmon at 14.83 eV.", "Up to 8 eV, the mean ε₂ of the transitions between bands has a local peak of 7.9 at 7.0 eV. It is already over 1 at 0.3 eV, the lowest energy that is looked at, so no onset is given. A clear window, in which it stays under 1 just above the plasmon, is looked for only where the plasmon lies under 5 eV.", "At 633 nm, by axis, ε is −2.8 + 17i across c and 4.5 + 20i along c. Depending on the polarisation, it reflects 54% across c and 51% along c, a contrast of 3 points.", "The absorption of a small sphere of it in water has no strong, clear peak between 0.5 and 5 eV, but rises to 67 μm² per μm³ by 5 eV. The sphere's plasmon needs ε₁ near −3.5 and a small ε₂.", "From 1.01 eV to 1.57 eV, ε₁ is negative for one polarisation and positive for another, and that is the widest of several such stretches. But to count as hyperbolic it has to be larger in size than ε₂ in both, and no such range is 0.05 eV wide. Within that stretch it comes nearest at 1.14 eV, where ε is −7.3 + 23i across c and 7.4 + 25i along c."]}, "run_times": {"this_property": ["r²SCAN single point with independent-particle optics (7 atoms, 490 k-points, 245-point k-mesh for the optics, 96 bands, k·p interpolation between the k-points): 43 s on 4 vCPUs (AMD EPYC)."]}}